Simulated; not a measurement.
{"formula": "CsRb2Np3S8", "space_group": "R3m", "property": "magnetic ground state among collinear orders", "method": {"name": "r²SCAN+rVV10", "program": "dft", "known_error": "On compounds of Ce, Yb and the actinides in our tests, it told rightly whether a magnet has a net moment or is an antiferromagnet in 29 of 41, and gave moments to 30 of 43 that have no magnetic order. Its competing phases and elements may have used any of our builds. Put on one zero, their energies agreed within 0.13 meV per atom in nine of ten, but about one magnetic run in fifty ended in another state."}, "notes": ["The moments are spins alone, and a site's is that within a sphere whose radius is about 0.4 of its atom's shortest bond.", "A label such as S1 counts that element's sites, in the structure's order.", "The values with spin–orbit coupling rest on a further run, with no atom moved and the spins started along c. All the others leave it out. A small change in an actinide's spin doesn't show that the coupling matters little.", "A partly filled 5f shell has several states in r²SCAN, and a calculation can end in one that is up to 0.1 eV per atom above the lowest, with another gap and another ranking of the magnetic orders.", "The moments on neptunium are the spins alone, without the orbital moment, which opposes the spin and is usually as large or larger. The real moments on neptunium, and their order, may be quite different, or they may vanish.", "The fillings of the 5f orbitals in these states weren't compared, so some of the difference between them may not be a coupling of the spins.", "r²SCAN puts the filled 5f levels of neptunium too high and the empty ones too low, so the real gap may be much wider than r²SCAN's."], "caution": "Some of these results are doubtful; see the notes after them.", "structure": {"cell": {"a": 8.191, "c": 23.92}, "sites": [["Cs", "3a", 0, 0, 0], ["Rb", "3a", 0, 0, 0.2718], ["Rb", "3a", 0, 0, 0.638], ["Np", "9b", 0.1662, 0.8338, 0.4712], ["S", "3a", 0, 0, 0.4106], ["S", "3a", 0, 0, 0.8623], ["S", "9b", 0.1481, 0.8519, 0.7468], ["S", "9b", 0.1842, 0.8158, 0.1965]], "relaxed_in": "r²SCAN+rVV10", "starting_structure": "a calculated one from the Alexandria database"}, "values": {"magnetic_order": "ferrimagnetic", "kind_of_order_is_decided_in_this_method": true, "net_moment_μB_per_formula_unit": 3.0, "magnetisation_T": 0.075, "site_moments_μB": {"Np": {"from": -2.89, "to": 2.91}, "S1": [0.02, -0.07], "S2": -0.02, "S3": {"from": -0.13, "to": 0.06}, "S4": {"from": -0.13, "to": 0.12}}, "with_spin_orbit": {"sizes_of_spin_moments_μB": {"Np": {"from": 2.12, "to": 2.74}}, "net_spin_moment_μB_per_formula_unit": 2.86}, "without_it_on_the_same_k_points": {"sizes_of_spin_moments_μB": {"Np": {"from": 2.32, "to": 2.91}}, "net_spin_moment_μB_per_formula_unit": 3.0}, "list_of_orders": [{"order": "parallel spins", "energy_meV_per_magnetic_atom": 0}, {"order": "spins opposed in none of the Np–Np pairs at 4.07 Å, none at 4.08 Å and all at 8.34 Å", "energy_meV_per_magnetic_atom": 0.0}, {"order": "spins opposed in 2/3 of the Np–Np pairs at 4.07 Å, 2/3 at 4.08 Å and 1/3 at 8.34 Å", "energy_meV_per_magnetic_atom": 24}, {"order": "spins opposed in none of the Np–Np pairs at 4.07 Å, 2/3 at 4.08 Å and 1/3 at 8.34 Å", "energy_meV_per_magnetic_atom": 37}]}, "ground_state": {"method": "r²SCAN+rVV10", "program": "dft", "energy_above_hull_meV_per_atom": 108}, "notes_on_the_results": {"notes": ["By their coarse meshes of k-points, the list's energies can be several meV off.", "Spins are opposed in 1/3 of the Np–Np pairs at 4.08 Å and in 2/3 at 4.11 Å.", "This is the lowest state found from seven collinear starts. The list's distances and energies, per Np, are from rougher runs with fewer k-points, on the structure relaxed from parallel spins. The order that ends lowest has 1/3 at 4.07 Å, 2/3 at 4.08 Å and half at 8.34 Å opposed. With the two compared states relaxed and with the full k-points, this state lies 25 meV per Np below parallel spins. The list leaves out further states, from +63 up. In the list, the states at 0, 0.0 and +37 are metals.", "In its magnetic order, a distortion shifts atoms by up to 0.08 Å, which is averaged out in the structure that is given. Before that averaging, 2/3 of Np has 6 S at 2.64 to 2.78 Å and 1/3 has 6 S at 2.57 to 2.75 Å."]}}